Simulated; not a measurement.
{"formula": "LaPdAl", "space_group": "Pnma", "property": "relaxed structure and formation energy", "method": {"name": "r²SCAN", "program": "dft", "known_error": "On alloys and other crystals with few anions or none in our tests, it missed measured formation enthalpies by 0.05 eV per atom and volumes by 1.5% on average. Its competing phases and elements may have used any of our builds. Put on one zero, their energies agreed within 0.13 meV per atom in nine of ten, but about one magnetic run in fifty ended in another state."}, "notes": ["A learned potential took the relaxation's first steps, and DFT finished it. No distortion of lower symmetry was looked for, except any that an order of spins or orbitals brings, so the crystal may be unstable against one.", "The hull is built from a list of measured and predicted phases of these elements, in the same method. Most of those were relaxed by a learned potential and then loosely by DFT, which in a few left the potential's cell as it was.", "In our tests the cohesive energies of 22 transition metals missed by 0.4 eV per atom on average, and a compound carries its elements' errors in proportion.", "The states at the Fermi level are averaged over about 0.1 eV.", "The formation energy is relative to double hcp La, fcc Pd (ferromagnetic in r²SCAN, unlike the real metal; the moments lower that metal by about 10 meV per Pd atom) and fcc Al."], "caution": "Some of these results are doubtful; see the notes after them.", "values": {"formation_energy_eV_per_atom": -0.838, "energy_above_hull_meV_per_atom": 0, "cohesive_energy_eV_per_atom": 4.71, "band_gap_eV": 0.0, "states_at_fermi_level_per_eV_per_atom": 0.3, "unenhanced_sommerfeld_coefficient_mJ_per_K2_per_mol_of_atoms": 0.72, "density_g_per_cm3": 6.85, "volume_Å3_per_atom": 21.99, "magnetic_order": "none", "dimensions_of_bonding": 3, "is_polar": false, "nearest_neighbours_Å": {"Pd–Al": 2.59, "La–Pd": 2.88}, "neighbours": {"La": "5 Pd (1 at 2.88, 2 at 3.09 and 2 at 3.36 Å), 6 Al at 3.15 to 3.51 Å and 4 La (2 at 3.61 and 2 at 3.84 Å)", "Pd": "4 Al (1 at 2.59, 1 at 2.71 and 2 at 2.78 Å) and 5 La (1 at 2.88, 2 at 3.09 and 2 at 3.36 Å)", "Al": "4 Pd (1 at 2.59, 1 at 2.71 and 2 at 2.78 Å), 6 La at 3.15 to 3.51 Å and 2 Al at 3.20 Å [distorted cuboctahedron]"}, "lowest_mixture_of_other_formulas": [{"formula": "La3Pd4Al4", "space_group": "Immm", "share_of_atoms": 0.733, "formation_energy_eV_per_atom": -0.875, "structure_is_from": "Alexandria"}, {"formula": "LaAl", "space_group": "Cmcm", "share_of_atoms": 0.133, "formation_energy_eV_per_atom": -0.466, "structure_is_from": "the Materials Project"}, {"formula": "LaPd", "space_group": "Cmcm", "share_of_atoms": 0.133, "formation_energy_eV_per_atom": -0.844, "structure_is_from": "the Materials Project"}], "energy_above_that_mixture_meV_per_atom": -22}, "structure": {"cell": {"a": 7.286, "b": 4.616, "c": 7.846}, "sites": [["La", "4c", 0.0452, 0.25, 0.1719], ["Pd", "4c", 0.2853, 0.25, 0.8805], ["Al", "4c", 0.1358, 0.25, 0.5645]], "relaxed_in": "r²SCAN", "before_relaxation": {"source": "a calculated one from the Open Quantum Materials Database", "space_group": "Pnma", "cell": {"a": 7.296, "b": 4.616, "c": 7.837}, "sites": [["La", "4c", 0.0419, 0.25, 0.1737], ["Pd", "4c", 0.2878, 0.25, 0.883], ["Al", "4c", 0.1416, 0.25, 0.5657]]}}, "notes_on_the_results": {"notes": ["Another structure of this formula, one built by analogy with a form of PrPdAl, in space group P-62m, lies 4 meV per atom above the crystal, which counts as a tie, and has nearly the same volume.", "The relaxed crystal is itself among the listed phases, one built by analogy with a form of SmPdAl.", "No lower state came from starting with parallel spins."]}, "run_times": {"relaxation_and_ground_state": ["The learned potential PET-MAD, first guess at the structure, which DFT may not use (12 atoms): 11 s on 4 vCPUs (AMD EPYC).", "r²SCAN single point, 5 runs (12 atoms): from 11 s (128 k-points, light settings) to 28 s (128 k-points, spin-polarised, light settings) on 4 vCPUs (AMD EPYC), summing to 1.7 min.", "r²SCAN relaxation (12 atoms, 144 k-points, 8 steps): 16 s on 16 vCPUs (AMD EPYC).", "r²SCAN single point with band energies (12 atoms, 168 k-points, bands at 174 k-points): 13 s on 16 vCPUs (AMD EPYC).", "Together these used 15 vCPU-minutes."]}}